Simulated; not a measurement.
{"formula": "Co4GeAs3", "space_group": "Pm", "property": "magnetic ground state among collinear orders", "method": {"name": "r²SCAN", "program": "dft", "known_error": "On metals of V to Ni other than oxides and halides in our tests, it told rightly whether a magnet has a net moment or is an antiferromagnet in 82 of 96, made strong magnets' net moments 14% too large on average, and gave moments to 13 of 22 that have no magnetic order. Its competing phases and elements may have used any of our builds. Put on one zero, their energies agreed within 0.13 meV per atom in nine of ten, but about one magnetic run in fifty ended in another state."}, "notes": ["The moments are spins alone, and a site's is that within a sphere whose radius is about 0.4 of its atom's shortest bond.", "A label such as Co1 counts that element's sites, in the structure's order.", "The polarisation is averaged over about 0.1 eV.", "Moments that are too large can reverse the polarisation's sign, as they do in iron.", "r²SCAN puts the magnetic metals Cr, Fe and Co too low in energy beside many of their compounds, so one that has been made can seem unstable, most of all where that element is among its competing phases.", "In our tests r²SCAN made most magnetic metals' net moments too large, a few by over half. A weak moment can be several times too large, and even a large one may not be real."], "caution": "Some of these results are doubtful; see the notes after them.", "values": {"magnetic_order": "ferromagnetic", "kind_of_order_is_decided_in_this_method": false, "net_moment_μB_per_formula_unit": 0.49, "magnetisation_T": 0.054, "site_moments_μB": {"Co1": 0.15, "Co2": 0.17, "Co3": 0.12, "Co4": 0.14}, "spin_polarisation_at_fermi_level_percent": 49, "list_of_orders": [{"order": "parallel spins", "energy_meV_per_magnetic_atom": 0}, {"order": "spins opposed in all of the Co1–Co1 pairs at 3.43 Å and none at 5.81 Å", "energy_meV_per_magnetic_atom": 1.0}, {"order": "spins opposed in all of the Co2–Co4 pairs at 2.92 Å, none of the Co1–Co1 pairs at 3.43 Å and all at 5.81 Å", "energy_meV_per_magnetic_atom": 1.4}]}, "structure": {"cell": {"a": 5.215, "b": 3.434, "c": 5.81, "beta": 90.13}, "sites": [["Co", "1a", 0, 0, 0], ["Co", "1a", 0.4971, 0, 0.9016], ["Co", "1b", 0.0017, 0.5, 0.3946], ["Co", "1b", 0.4956, 0.5, 0.4955], ["Ge", "1a", 0.7999, 0, 0.6106], ["As", "1a", 0.2993, 0, 0.2854], ["As", "1b", 0.1911, 0.5, 0.7791], ["As", "1b", 0.6999, 0.5, 0.1109]], "relaxed_in": "r²SCAN", "starting_structure": "a guess, made by putting other elements into another crystal's structure, and relaxing or resizing it with learned potentials"}, "ground_state": {"method": "r²SCAN", "program": "dft", "energy_above_hull_meV_per_atom": 3}, "notes_on_the_results": {"notes": ["By their coarse meshes of k-points, the list's energies can be several meV off.", "The magnetic order is undecided, since the lowest states are too close to rank with confidence. One of them has opposed spins and no net moment, and the values are for another. DFT often gives a metal weak moments that the real one lacks, so this one's may not be real.", "This is the lowest state found from 17 collinear starts. The list's distances and energies, per Co, are from rougher runs with fewer k-points, on the structure relaxed from parallel spins. With the two compared states relaxed and with the full k-points, the best other state lies 0.9 meV per Co higher. The list leaves out further states, from +2.6 up."]}}